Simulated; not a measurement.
{"formula": "ZrTiAg4", "space_group": "P4/mmm", "property": "magnetic moments under pressure", "method": {"name": "r²SCAN, from cells of slightly less and more volume with the shape and atoms relaxed, at 0 K", "program": "dft", "known_error": "In our tests of r²SCAN on three strongly magnetic metals, the net moment's fall with pressure was within 12% of the measured one in two of them, but three times too small in YFe₂, and in 29 crystals whose d ln m/d ln V was 1 or more, another meta-GGA found no magnetic order in half, and typically differed by a factor of two in the rest."}, "notes": ["The remaining notes are on the crystal's structure and ground state.", "r²SCAN can give a metal moments that are too large, or that the real one lacks, and can choose the wrong order."], "caution": "Some of these results are doubtful; see the notes after them.", "values": {"log_moment_slope_with_log_volume": 1.43, "hydrostatic_bulk_modulus_GPa": 117}, "structure": {"cell": {"a": 3.468, "c": 8.969}, "sites": [["Zr", "1a", 0, 0, 0], ["Ti", "1d", 0.5, 0.5, 0.5], ["Ag", "2g", 0, 0, 0.3386], ["Ag", "2h", 0.5, 0.5, 0.1799]], "relaxed_in": "r²SCAN", "starting_structure": "a calculated one from the Open Quantum Materials Database"}, "ground_state": {"method": "r²SCAN", "program": "dft", "energy_above_hull_meV_per_atom": 69, "magnetic_order": "ferrimagnetic"}, "notes_on_the_results": {"notes": ["With 2% less and more volume (steps of 0.02 in ln V), and the shape and atoms relaxed, in the same magnetic order, the pressure changes by +2.47 and −2.22 GPa, which is a bulk modulus of 117 GPa. Each 1% of volume changes a by 0.35% and c by 0.31%.", "The integral of the spin density's size, which is 0.33 μB per atom, changes by −2.77% when squeezed and by +2.94% when stretched, so d ln m/d ln V is 1.43. The net moment changes by −0.013 and +0.013 μB per formula unit.", "In this method a strain lowers the structure's energy, so it is mechanically unstable, and these results are for it with its symmetry kept."]}, "run_times": {"this_property": ["r²SCAN relaxation in a fixed cell, 7 runs (6 atoms, 784 k-points, spin-polarised): from 8 s (1 step) to 18 s (2 steps) on 16 vCPUs, summing to 1.7 min."]}}